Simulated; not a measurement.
{"material": "amorphous Si₇₉C₂₁ at 2.414 g/cm³", "nominal_atomic_percent": {"C": 21.0, "Si": 79.0}, "how_its_cells_were_made": "Learned potentials (NEPs) cooled 6 melts of about 100 atoms (starting temperature 2800 to 3200 K) at 6.1 to 7.1 K/ps, at the stated density. Of several coolings of each, the amorphous one of lowest energy was annealed by the learned potential PET-MAD. The amorphous ones were 5 from the NEP fitted to PBEsol. VASP, in r²SCAN+rVV10 without spin, then relaxed each glass's atoms at 0 K. Springs hindered gas molecules from forming while it was hot. The density is an input. So fast a quench leaves far more dangling bonds than a real film has, and the composition may really crystallise or unmix.", "remarks": ["Some of these results are doubtful; see the notes after them."], "cells": 5, "density": {"method": "It's an input.", "g_per_cm3": 2.41}, "pressure": {"method": "The static pressure at that density, in r²SCAN+rVV10 by our DFT code.", "known_error": "It was within 1.5 GPa of VASP's in 19 films. It depends on the quench, and isn't a prediction of a deposited film's stress.", "gpa": -3.6}, "thermal_conductivity": {"method": "Calculated by the harmonic theory of Allen and Feldman, in r²SCAN+rVV10 without spin, by our plane-wave PAW DFT code. That relaxed each cell's atoms again at its volume, to 0.003 eV/Å, and found its force constants by perturbation theory, at 500 eV and the k-point (¼, ¼, ¼). They were interpolated to 4×4×4 wavevectors, with the long-ranged forces of the Born charges. Those forces are left out in cells 2, 3, 4 and 5, where the filled and empty levels at that k-point, which may be a defect's, lie within 0.5 eV, and the levels there are smeared by 0.05 eV. A mode's diffusivity sums its couplings to the others by the heat flux, and we gave that sum's delta function a Gaussian's standard deviation of 1.2 to 1.3 meV, which is four spacings of the lower half of the modes. The modes have Bose–Einstein statistics, and the structure is frozen at every temperature. Anharmonicity, the long free paths of sound waves, any electrons' heat and a film's interfaces are left out.", "known_error": "It failed its check, and can read far too low. For 17 films of silicon nitride, silicon and carbon at room temperature, it gave a median 0.7 of the measured value, and 0.4 to 1.0 for eight in ten. It told them apart no better than one constant does. Hydrogenated silicon came out at a third of the measured value, and a bulk diamond-like carbon at under a tenth. Three carbon films read 0.8 to 1.5 at room temperature, and 0.4 to 0.9 at 100 K.", "numerical_tests": "In tests on ten networks' cells, more k-points moved the value at 300 K by 1% or less, and the Born charges' forces by up to 3%. Twice the atoms raised silicon's by 11%. VASP's force constants, with our own sum, agreed within about 1% in one cell.", "cautions": ["Some of these results are doubtful; see the notes after them."], "at_300_k_w_per_m_k": 0.746, "its_standard_error_over_the_cells": 0.02, "by_cell_at_300_k_w_per_m_k": {"1": 0.794, "2": 0.712, "3": 0.776, "4": 0.697, "5": 0.749}, "thermal_diffusivity_at_300_k_mm2_per_s": 0.418, "by_temperature_w_per_m_k": {"100 K": 0.397, "150 K": 0.554, "200 K": 0.65, "250 K": 0.708, "300 K": 0.746, "400 K": 0.789, "500 K": 0.81, "600 K": 0.823}, "notes_on_the_results": {"cautions": ["In every cell, halving or doubling the Gaussian changes the value at 100 K by 12 to 18%."]}}, "minimum_thermal_conductivity": {"method": "Cahill and Pohl's formula, for comparison, with the speeds of sound from Voigt's averages of VASP's r²SCAN+rVV10 elastic constants. For those a learned potential proposed how the ions follow a strain.", "known_error": "For 17 films, the value at 300 K was a median 0.75 of the measured one, and 0.55 to 1.5 for eight in ten. It told them apart no better than one constant does.", "longitudinal_and_transverse_speeds_km_per_s": [8.23, 5.03], "at_300_k_w_per_m_k": 1.2, "at_high_temperature_w_per_m_k": 1.5}, "thermodynamics": {"method": "Our harmonic sums over the same r²SCAN+rVV10 modes of our DFT code, at constant volume.", "known_error": "They weren't checked against measurements. They leave out anharmonicity, expansion, the glass transition and the configurational entropy.", "heat_capacity_j_per_g_k": {"100 K": 0.254, "150 K": 0.427, "200 K": 0.564, "250 K": 0.665, "300 K": 0.74, "400 K": 0.835, "500 K": 0.889, "600 K": 0.922}, "vibrational_entropy_at_300_k_j_per_k_and_mole_of_atoms": 16.6, "zero_point_energy_mev_per_atom": 73.8}, "vibrations": {"method": "Our sums over the same harmonic r²SCAN+rVV10 modes and Allen–Feldman diffusivities of our DFT code, with the cells pooled. A participation ratio is 1 where all atoms share a mode's energy equally.", "known_error": "They weren't checked against measurements. In four cells of various glasses, VASP's wavenumbers agreed within about 5 cm⁻¹ (root mean square). So small a cell describes the lowest band poorly, and overstates a localised mode's participation ratio.", "columns": ["per cent of the modes", "their mean diffusivity in mm²/s", "per cent of the conductivity at 300 K", "their mean participation ratio at Γ", "per cent of the infrared intensity at Γ, by the Born charges of cell 1"], "by_wavenumber_per_cm": {"0 to 50": [0.2, 6.322, 3.7, null, 0.0], "50 to 100": [2.2, 1.711, 12.0, 0.21, 0.2], "100 to 150": [7.3, 0.662, 15.4, 0.38, 0.5], "150 to 200": [10.9, 0.535, 18.0, 0.44, 0.7], "200 to 250": [8.6, 0.506, 12.9, 0.45, 0.9], "250 to 300": [7.7, 0.483, 10.5, 0.45, 1.1], "300 to 350": [8.7, 0.434, 10.1, 0.45, 0.9], "350 to 400": [9.2, 0.323, 7.4, 0.41, 1.7], "400 to 450": [9.8, 0.23, 5.3, 0.38, 1.4], "450 to 500": [9.4, 0.153, 3.1, 0.31, 1.5], "500 to 550": [5.2, 0.074, 0.8, 0.17, 1.5], "550 to 600": [2.1, 0.02, 0.1, 0.05, 3.1], "600 to 650": [3.1, 0.03, 0.2, 0.07, 10.5], "650 to 700": [4.3, 0.034, 0.2, 0.08, 24.4], "700 to 750": [3.6, 0.035, 0.2, 0.08, 19.8], "750 to 800": [3.6, 0.033, 0.1, 0.08, 19.4], "800 to 850": [2.6, 0.026, 0.1, 0.07, 6.3], "850 to 900": [1.0, 0.016, 0.0, 0.04, 3.1], "900 to 950": [0.5, 0.009, 0.0, 0.02, 3.0], "950 to 1000": [0.1, 0.0, 0.0, 0.02, 0.0]}}, "notes_on_the_results": {"remarks": ["1 of the 6 melts ended with crystallites or stacked layers, and is left out."]}, "run_times": ["r²SCAN+rVV10 relaxation, perturbation theory with a field and Allen–Feldman sums in our DFT code (100 atoms): 750 s on 16 vCPUs (AMD EPYC).", "r²SCAN+rVV10 relaxation, perturbation theory and Allen–Feldman sums in our DFT code, 4 runs (100 atoms): 587 to 650 s each on 16 vCPUs (AMD EPYC)."]}